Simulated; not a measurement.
{"formula": "Li2Ba2SbAs", "space_group": "P-6m2", "property": "point defect", "of": {"defect": "Mg on Li's site", "site": ["Li", "1d", "1/3", "2/3", 0.5]}, "method": {"name": "r²SCAN+rVV10 supercell at one k-point, searched from several starting structures in PBEsol, corrected for its size, and set against HSE06's band edges", "program": "VASP 6.6.1, with our DFT code for the band edges and the permittivity, and pydefect 0.10.1 for the correction"}, "notes": ["Charges from +1 to −1 were calculated, in a supercell of 48 atoms whose images lie 9.5 Å apart. There, at one mean-value k-point, away from Γ, VASP relaxed twelve defect structures with PBEsol, and then, with r²SCAN+rVV10, the best at each charge that the defect held. A relaxation stops, often at its first step in the second functional, once it is predicted to gain under 4 meV more in the first or 8 meV in the second, and that gain is counted. One that runs out of steps may have up to 50 meV left. The size correction (after Kumagai and Oba) uses a static permittivity of 17 to 29 by axis. Of two sites it is on the one that is lowest at a charge of +1, by 0.03 eV in PBEsol. Its other charges were started only there, and on another site its levels may differ.", "Only the nearest neighbours are listed, so longer bonds may be left out.", "The remaining notes are on the crystal's structure and ground state.", "Without spin–orbit coupling, a narrow gap in r²SCAN+rVV10 of a compound of Sb, Te, Hg or Tl can be too wide as well as too narrow.", "With spin–orbit coupling a gap in r²SCAN+rVV10 is usually too narrow, so it needn't be nearer the real one than the gap without."], "caution": "Some of these results are doubtful; see the notes after them.", "values": {"host_band_gap_eV": 1.34, "stable_charges": [1, 0], "further_charges_may_be_stable": true, "transition_levels": [{"charges": "+1/0", "above_valence_band_eV": null, "below_conduction_band_eV": null}], "formation_energy_with_fermi_level_at_valence_band_top_eV": {"+1": -0.5, "0": null}, "formation_energy_with_fermi_level_in_mid_gap_eV": 0.17, "growth_for_these_energies": {"favours_the_defect": "most", "chemical_potentials_from_elements_at_0_K_eV": {"Mg": -0.01, "Li": -0.39}, "in_equilibrium_with": ["the phases into which the crystal would decompose, in its place", "solid LiBaAs (structure by analogy)", "solid Ba₂Mg₁₇ from the Materials Project", "solid Ba₂MgAs₂ (structure by analogy)", "solid BaMg₂As₂ from the Materials Project"]}}, "structure": {"cell": {"a": 4.76, "c": 8.955}, "sites": [["Li", "1a", 0, 0, 0], ["Li", "1d", "1/3", "2/3", 0.5], ["Ba", "2i", "2/3", "1/3", 0.2402], ["Sb", "1b", 0, 0, 0.5], ["As", "1c", "1/3", "2/3", 0]], "relaxed_in": "r²SCAN+rVV10", "starting_structure": "a calculated one from the Open Quantum Materials Database"}, "ground_state": {"method": "r²SCAN+rVV10", "program": "our DFT code", "energy_above_hull_meV_per_atom": 14, "magnetic_order": "none"}, "notes_on_the_results": {"notes": ["Aligned by the mean electrostatic potential, HSE06's valence-band top lies 0.20 eV below r²SCAN+rVV10's, and its conduction-band bottom 0.12 eV above r²SCAN+rVV10's, whose gap is 1.03 eV with the supercell's settings. These values leave out spin–orbit coupling, which narrows the ground state's gap by 0.16 eV. Unless it is said below, a deep level stays put while those edges move, so its depth changes by that edge's shift.", "The level (+1/0) isn't settled: at a charge of 0, the search for a trapped electron found only one that has at most a quarter of its orbital on any one atom, and whose depth this method can't give. It isn't known whether the defect can turn negative.", "At a charge of +1, it has 3 Sb at 2.78 Å, where Li had 3 Sb at 2.75 Å.", "These energies put the crystal 14 meV per atom above its competing phases of other formulas, which is within the functional's error, so it is taken as level with them, which narrows the chemical potentials' range or fixes them.", "These further numbers aren't settled. A state at a charge of 0 isn't counted, since a carrier might trap itself more deeply. If it is counted, then by r²SCAN+rVV10's own states, at +1, 0 and −1, (+1/0) lies 0.16 eV below the conduction-band bottom. At a charge of 0 the search for a trapped electron found one that is bound by 0.13 eV, but only 16% of it lies on its leading atom. The distortion that traps the electron costs 0.25 eV, so that its light would peak at 0.96 eV.", "These numbers aren't settled, and are only for information. With the Fermi level at the valence-band top, the formation energy came out at 0.83 eV or less at a charge of 0. A bound isn't a run's energy, but that of the next charge with a weakly bound carrier added.", "With the Fermi level at the valence-band top, the formation energy is 2.31 eV at a charge of −1. By these runs that charge is never stable, and in a larger cell the defect may not keep it.", "With the Fermi level less than 0.50 eV above the valence-band top its energy is below zero, so it would form until it had pushed the Fermi level back."], "on_the_method": {"known_error": "Twenty donors' levels were 0.15 eV from measured ones on average, but the seven deeper than 0.1 eV were 0.4 off and the worst 1.4; formation energies were 0.5 eV off for Schottky and Frenkel pairs, nearly all in halides, and a like calculation of neutral oxygen vacancies was 0.8 eV off."}}, "run_times": {"this_property": ["Our DFT code, r²SCAN single point, 2 runs (6 atoms): 8 s (75 k-points) and 16 s (320 k-points) on 4 vCPUs (Intel Xeon).", "Our DFT code, r²SCAN single point with band energies, 3 runs (6 atoms): from 9 s (75 k-points, bands at 18 k-points) to 17 s (75 k-points, bands at 56 k-points) on 4 vCPUs (Intel Xeon), summing to 39 s.", "Our DFT code, HSE06 single point with band energies (6 atoms, 108 k-points, bands at 1 k-point): 53 s on 16 vCPUs (Intel Xeon).", "Our DFT code, r²SCAN DFPT Γ-point phonons, permittivity and Born charges with their ground state (6 atoms, 196 k-points, further k-points of its own for the field's response): 49 s on 16 vCPUs (Intel Xeon).", "pydefect, finite-size charge corrections, 15 runs: 2 to 3 s each on 4 vCPUs, summing to 32 s.", "Its runs, timed or not, include those on the perfect crystal, and any on an element, but not those behind its hull of competing phases."]}}